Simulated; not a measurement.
{"series": "Core levels after adsorption of AcOH on the bare (110) faces of zinc-blende semiconductors", "what_changes": "the compound", "about": "These values are gathered from the members' own records, and the series may have further members that aren't given here. A pair of members is compared in the methods that have both. The methods disagree on it if two put it in opposite orders, each by more than any stated margin, and it's otherwise too close to tell if one is within that margin. Signs are counted likewise. A percentage is null where the mean size is within the margin. Agreement between methods doesn't show that they're right.", "quantities": [{"quantity": "O 1s binding energy from the clean face's vacuum level, in eV", "methods_and_checks": ["Plane-wave PAW DFT in VASP 6.6.1, as the difference of total energies with and without a core hole, corrected on a surface for the hole's periodic images. Each functional takes the same structure, which r²SCAN+rVV10 in our DFT code relaxed, mostly from a learned potential's proposal. Each element's binding energies are tied to one measured line, so the functionals' agreement on their size shows little, and it's their changes between members that test them. The runs have a frozen core, and on our test molecules r²SCAN's 2p shifts of Al, Si, P and S were on average 6 to 7% larger than all-electron PySCF's, by up to 0.6 eV, and some metals' were off by as large a share or more. A small shift whose initial- and final-state parts nearly cancel can be off by a larger one. A member with unlike atoms of an element gives the sort that its note names. Unless the quantity names an element, that atom can be of another element from one member to the next, as the one that binds comes first. Outside metals each face has its own zero, its vacuum level, so a change of binding energy between faces includes that of their potentials, and spectra wouldn't show it as it stands. Members can differ in their site and coverage, and their own records have the known errors."], "members": [{"member": "bare GaAs(110)", "note": "1s of O in AcOH, bonded to C, and to Ga of the surface; its own record has a doubt; its sort is unchecked against measurements. Its energy was slow to settle, probably as electrons drifted into a level that the hole pulls down, so every functional's value may include some or all of that transfer. Its values, but for PBEsol's, are from a second start, which stops sooner, with less transfer of electrons, and where a transfer is real the first may be the better.", "r²SCAN": 537.9, "HSE06": 537.88, "PBEsol": 537.85}, {"member": "bare InP(110)", "note": "1s of O in AcOH, bonded to C, and to In of the surface; its own record has a doubt; its sort is unchecked against measurements. Its energy was slow to settle, probably as electrons drifted into a level that the hole pulls down, so every functional's value may include some or all of that transfer.", "HSE06": 537.57, "PBEsol": 537.56}, {"member": "bare In₀.₅Ga₀.₅As(110)", "note": "1s of O in AcOH, bonded to C, and to Ga of the surface; its own record has a doubt; its sort is unchecked against measurements. Its energy was slow to settle, probably as electrons drifted into a level that the hole pulls down, so every functional's value may include some or all of that transfer.", "HSE06": 537.69, "PBEsol": 537.67}, {"member": "bare zinc-blende ZnS(110)", "note": "1s of O in AcOH, bonded to C, and to Zn of the surface; its sort is unchecked against measurements", "r²SCAN": 538.08, "HSE06": 538.05, "PBEsol": 538.06}]}, {"quantity": "shift from free AcOH's O bonded to C, in eV", "methods_and_checks": ["Plane-wave PAW DFT in VASP 6.6.1, as the difference of total energies with and without a core hole, corrected on a surface for the hole's periodic images. Each functional takes the same structure, which r²SCAN+rVV10 in our DFT code relaxed, mostly from a learned potential's proposal. Each element's binding energies are tied to one measured line, so the functionals' agreement on their size shows little, and it's their changes between members that test them. The runs have a frozen core, and on our test molecules r²SCAN's 2p shifts of Al, Si, P and S were on average 6 to 7% larger than all-electron PySCF's, by up to 0.6 eV, and some metals' were off by as large a share or more. A small shift whose initial- and final-state parts nearly cancel can be off by a larger one. A member with unlike atoms of an element gives the sort that its note names. Unless the quantity names an element, that atom can be of another element from one member to the next, as the one that binds comes first. Outside metals each face has its own zero, its vacuum level, so a change of binding energy between faces includes that of their potentials, and spectra wouldn't show it as it stands. Members can differ in their site and coverage, and their own records have the known errors."], "members": [{"member": "bare GaAs(110)", "note": "1s of O in AcOH, bonded to C, and to Ga of the surface; counted from free AcOH's O bonded to C; its own record has a doubt; its sort is unchecked against measurements. Its energy was slow to settle, probably as electrons drifted into a level that the hole pulls down, so every functional's value may include some or all of that transfer. Its values, but for PBEsol's, are from a second start, which stops sooner, with less transfer of electrons, and where a transfer is real the first may be the better.", "r²SCAN": -0.29, "HSE06": -0.31, "PBEsol": -0.41}, {"member": "bare InP(110)", "note": "1s of O in AcOH, bonded to C, and to In of the surface; counted from free AcOH's O bonded to C; its own record has a doubt; its sort is unchecked against measurements. Its energy was slow to settle, probably as electrons drifted into a level that the hole pulls down, so every functional's value may include some or all of that transfer.", "HSE06": -0.62, "PBEsol": -0.7}, {"member": "bare In₀.₅Ga₀.₅As(110)", "note": "1s of O in AcOH, bonded to C, and to Ga of the surface; counted from free AcOH's O bonded to C; its own record has a doubt; its sort is unchecked against measurements. Its energy was slow to settle, probably as electrons drifted into a level that the hole pulls down, so every functional's value may include some or all of that transfer.", "HSE06": -0.51}, {"member": "bare zinc-blende ZnS(110)", "note": "1s of O in AcOH, bonded to C, and to Zn of the surface; counted from free AcOH's O bonded to C; its sort is unchecked against measurements", "r²SCAN": -0.11, "HSE06": -0.14, "PBEsol": -0.2}]}, {"quantity": "C 1s binding energy from the clean face's vacuum level, in eV", "methods_and_checks": ["Plane-wave PAW DFT in VASP 6.6.1, as the difference of total energies with and without a core hole, corrected on a surface for the hole's periodic images. Each functional takes the same structure, which r²SCAN+rVV10 in our DFT code relaxed, mostly from a learned potential's proposal. Each element's binding energies are tied to one measured line, so the functionals' agreement on their size shows little, and it's their changes between members that test them. The runs have a frozen core, and on our test molecules r²SCAN's 2p shifts of Al, Si, P and S were on average 6 to 7% larger than all-electron PySCF's, by up to 0.6 eV, and some metals' were off by as large a share or more. A small shift whose initial- and final-state parts nearly cancel can be off by a larger one. A member with unlike atoms of an element gives the sort that its note names. Unless the quantity names an element, that atom can be of another element from one member to the next, as the one that binds comes first. Outside metals each face has its own zero, its vacuum level, so a change of binding energy between faces includes that of their potentials, and spectra wouldn't show it as it stands. Members can differ in their site and coverage, and their own records have the known errors."], "members": [{"member": "bare GaAs(110)", "note": "1s of C in AcOH, bonded to 2 O and C; its own record has a doubt; its sort is unchecked against measurements. Its energy was slow to settle, probably as electrons drifted into a level that the hole pulls down, so every functional's value may include some or all of that transfer.", "r²SCAN": 293.64, "HSE06": 294.04, "PBEsol": 293.36}, {"member": "bare InP(110)", "note": "1s of C in AcOH, bonded to 2 O and C; its own record has a doubt; its sort is unchecked against measurements. Its energy was slow to settle, probably as electrons drifted into a level that the hole pulls down, so every functional's value may include some or all of that transfer.", "r²SCAN": 293.67, "HSE06": 294.08, "PBEsol": 293.41}, {"member": "bare In₀.₅Ga₀.₅As(110)", "note": "1s of C in AcOH, bonded to 2 O and C; its own record has a doubt; its sort is unchecked against measurements. Its energy was slow to settle, probably as electrons drifted into a level that the hole pulls down, so every functional's value may include some or all of that transfer.", "r²SCAN": 293.5, "HSE06": 293.9, "PBEsol": 293.23}, {"member": "bare zinc-blende ZnS(110)", "note": "1s of C in AcOH, bonded to 2 O and C; its own record has a doubt; its sort is unchecked against measurements. Its energy was slow to settle, probably as electrons drifted into a level that the hole pulls down, so every functional's value may include some or all of that transfer.", "HSE06": 294.83, "PBEsol": 294.29}]}, {"quantity": "shift from free AcOH's C bonded to 2 O and C, in eV", "methods_and_checks": ["Plane-wave PAW DFT in VASP 6.6.1, as the difference of total energies with and without a core hole, corrected on a surface for the hole's periodic images. Each functional takes the same structure, which r²SCAN+rVV10 in our DFT code relaxed, mostly from a learned potential's proposal. Each element's binding energies are tied to one measured line, so the functionals' agreement on their size shows little, and it's their changes between members that test them. The runs have a frozen core, and on our test molecules r²SCAN's 2p shifts of Al, Si, P and S were on average 6 to 7% larger than all-electron PySCF's, by up to 0.6 eV, and some metals' were off by as large a share or more. A small shift whose initial- and final-state parts nearly cancel can be off by a larger one. A member with unlike atoms of an element gives the sort that its note names. Unless the quantity names an element, that atom can be of another element from one member to the next, as the one that binds comes first. Outside metals each face has its own zero, its vacuum level, so a change of binding energy between faces includes that of their potentials, and spectra wouldn't show it as it stands. Members can differ in their site and coverage, and their own records have the known errors."], "members": [{"member": "bare GaAs(110)", "note": "1s of C in AcOH, bonded to 2 O and C; counted from free AcOH's C bonded to 2 O and C; its own record has a doubt; its sort is unchecked against measurements. Its energy was slow to settle, probably as electrons drifted into a level that the hole pulls down, so every functional's value may include some or all of that transfer.", "r²SCAN": -1.61, "HSE06": -1.43, "PBEsol": -1.81}, {"member": "bare InP(110)", "note": "1s of C in AcOH, bonded to 2 O and C; counted from free AcOH's C bonded to 2 O and C; its own record has a doubt; its sort is unchecked against measurements. Its energy was slow to settle, probably as electrons drifted into a level that the hole pulls down, so every functional's value may include some or all of that transfer.", "r²SCAN": -1.59, "HSE06": -1.39, "PBEsol": -1.76}, {"member": "bare In₀.₅Ga₀.₅As(110)", "note": "1s of C in AcOH, bonded to 2 O and C; counted from free AcOH's C bonded to 2 O and C; its own record has a doubt; its sort is unchecked against measurements. Its energy was slow to settle, probably as electrons drifted into a level that the hole pulls down, so every functional's value may include some or all of that transfer.", "r²SCAN": -1.76, "HSE06": -1.57, "PBEsol": -1.94}, {"member": "bare zinc-blende ZnS(110)", "note": "1s of C in AcOH, bonded to 2 O and C; counted from free AcOH's C bonded to 2 O and C; its own record has a doubt; its sort is unchecked against measurements. Its energy was slow to settle, probably as electrons drifted into a level that the hole pulls down, so every functional's value may include some or all of that transfer.", "HSE06": -0.65, "PBEsol": -0.88}]}, {"quantity": "shift from free AcOH's O bonded to H and C, in eV", "methods_and_checks": ["Plane-wave PAW DFT in VASP 6.6.1, as the difference of total energies with and without a core hole, corrected on a surface for the hole's periodic images. Each functional takes the same structure, which r²SCAN+rVV10 in our DFT code relaxed, mostly from a learned potential's proposal. Each element's binding energies are tied to one measured line, so the functionals' agreement on their size shows little, and it's their changes between members that test them. The runs have a frozen core, and on our test molecules r²SCAN's 2p shifts of Al, Si, P and S were on average 6 to 7% larger than all-electron PySCF's, by up to 0.6 eV, and some metals' were off by as large a share or more. A small shift whose initial- and final-state parts nearly cancel can be off by a larger one. A member with unlike atoms of an element gives the sort that its note names. Unless the quantity names an element, that atom can be of another element from one member to the next, as the one that binds comes first. Outside metals each face has its own zero, its vacuum level, so a change of binding energy between faces includes that of their potentials, and spectra wouldn't show it as it stands. Members can differ in their site and coverage, and their own records have the known errors."], "members": [{"member": "bare GaAs(110)", "note": "1s of O in AcOH, bonded to H and C; counted from free AcOH's O bonded to H and C; its own record has a doubt; its sort is unchecked against measurements. Its energy was slow to settle, probably as electrons drifted into a level that the hole pulls down, so every functional's value may include some or all of that transfer.", "r²SCAN": -1.16, "HSE06": -1.14, "PBEsol": -1.27}, {"member": "bare InP(110)", "note": "1s of O in AcOH, bonded to H and C; counted from free AcOH's O bonded to H and C; its own record has a doubt; its sort is unchecked against measurements. Its energy was slow to settle, probably as electrons drifted into a level that the hole pulls down, so every functional's value may include some or all of that transfer.", "r²SCAN": -1.36, "HSE06": -1.36, "PBEsol": -1.45}, {"member": "bare In₀.₅Ga₀.₅As(110)", "note": "1s of O in AcOH, bonded to H and C; counted from free AcOH's O bonded to H and C; its own record has a doubt; its sort is unchecked against measurements. Its energy was slow to settle, probably as electrons drifted into a level that the hole pulls down, so every functional's value may include some or all of that transfer.", "r²SCAN": -1.37, "HSE06": -1.35, "PBEsol": -1.47}, {"member": "bare zinc-blende ZnS(110)", "note": "1s of O in AcOH, bonded to H and C; counted from free AcOH's O bonded to H and C; its sort is unchecked against measurements", "r²SCAN": -0.72, "HSE06": -0.71, "PBEsol": -0.82}], "agreement": {"margin": 0.1, "all methods": {"on_each_member's_sign": {"agree": 4, "disagree": 0}, "on_each_pair's_order": {"agree": 5, "disagree": 0, "too_close_to_tell": 1}}, "HSE06 against r²SCAN": {"on_each_member's_sign": {"agree": 4, "disagree": 0}, "on_each_pair's_order": {"agree": 5, "disagree": 0, "too_close_to_tell": 1}, "mean_difference": 0.0125, "mean_absolute_difference_as_percent_of_the_mean_size": 1.1, "mean_absolute_difference_in_changes_between_members_as_percent_of_their_mean_size": 3.3}, "PBEsol against r²SCAN": {"on_each_member's_sign": {"agree": 4, "disagree": 0}, "on_each_pair's_order": {"agree": 5, "disagree": 0, "too_close_to_tell": 1}, "mean_difference": -0.1, "mean_absolute_difference_as_percent_of_the_mean_size": 8.7, "mean_absolute_difference_in_changes_between_members_as_percent_of_their_mean_size": 2.8}}}, {"quantity": "shift from free AcOH's C bonded to 3 H and C, in eV", "methods_and_checks": ["Plane-wave PAW DFT in VASP 6.6.1, as the difference of total energies with and without a core hole, corrected on a surface for the hole's periodic images. Each functional takes the same structure, which r²SCAN+rVV10 in our DFT code relaxed, mostly from a learned potential's proposal. Each element's binding energies are tied to one measured line, so the functionals' agreement on their size shows little, and it's their changes between members that test them. The runs have a frozen core, and on our test molecules r²SCAN's 2p shifts of Al, Si, P and S were on average 6 to 7% larger than all-electron PySCF's, by up to 0.6 eV, and some metals' were off by as large a share or more. A small shift whose initial- and final-state parts nearly cancel can be off by a larger one. A member with unlike atoms of an element gives the sort that its note names. Unless the quantity names an element, that atom can be of another element from one member to the next, as the one that binds comes first. Outside metals each face has its own zero, its vacuum level, so a change of binding energy between faces includes that of their potentials, and spectra wouldn't show it as it stands. Members can differ in their site and coverage, and their own records have the known errors."], "members": [{"member": "bare GaAs(110)", "note": "1s of C in AcOH, bonded to 3 H and C; counted from free AcOH's C bonded to 3 H and C; its sort is unchecked against measurements", "r²SCAN": -0.71, "HSE06": -0.7, "PBEsol": -0.82}, {"member": "bare InP(110)", "note": "1s of C in AcOH, bonded to 3 H and C; counted from free AcOH's C bonded to 3 H and C; its sort is unchecked against measurements", "r²SCAN": -0.79, "HSE06": -0.8, "PBEsol": -0.88}, {"member": "bare In₀.₅Ga₀.₅As(110)", "note": "1s of C in AcOH, bonded to 3 H and C; counted from free AcOH's C bonded to 3 H and C; its sort is unchecked against measurements", "r²SCAN": -0.83, "HSE06": -0.82, "PBEsol": -0.93}, {"member": "bare zinc-blende ZnS(110)", "note": "1s of C in AcOH, bonded to 3 H and C; counted from free AcOH's C bonded to 3 H and C; its sort is unchecked against measurements", "r²SCAN": -0.41, "HSE06": -0.4, "PBEsol": -0.5}], "agreement": {"margin": 0.1, "all methods": {"on_each_member's_sign": {"agree": 4, "disagree": 0}, "on_each_pair's_order": {"agree": 4, "disagree": 0, "too_close_to_tell": 2}}, "HSE06 against r²SCAN": {"on_each_member's_sign": {"agree": 4, "disagree": 0}, "on_each_pair's_order": {"agree": 4, "disagree": 0, "too_close_to_tell": 2}, "mean_difference": 0.005, "mean_absolute_difference_as_percent_of_the_mean_size": 1.5, "mean_absolute_difference_in_changes_between_members_as_percent_of_their_mean_size": 4.5}, "PBEsol against r²SCAN": {"on_each_member's_sign": {"agree": 4, "disagree": 0}, "on_each_pair's_order": {"agree": 4, "disagree": 0, "too_close_to_tell": 2}, "mean_difference": -0.0975, "mean_absolute_difference_as_percent_of_the_mean_size": 14.2, "mean_absolute_difference_in_changes_between_members_as_percent_of_their_mean_size": 5.2}}}, {"quantity": "shift from the substrate's own line, of a surface atom that the species has changed, in eV", "methods_and_checks": ["Plane-wave PAW DFT in VASP 6.6.1, as the difference of total energies with and without a core hole, corrected on a surface for the hole's periodic images. Each functional takes the same structure, which r²SCAN+rVV10 in our DFT code relaxed, mostly from a learned potential's proposal. Each element's binding energies are tied to one measured line, so the functionals' agreement on their size shows little, and it's their changes between members that test them. The runs have a frozen core, and on our test molecules r²SCAN's 2p shifts of Al, Si, P and S were on average 6 to 7% larger than all-electron PySCF's, by up to 0.6 eV, and some metals' were off by as large a share or more. A small shift whose initial- and final-state parts nearly cancel can be off by a larger one. A member with unlike atoms of an element gives the sort that its note names. Unless the quantity names an element, that atom can be of another element from one member to the next, as the one that binds comes first. Outside metals each face has its own zero, its vacuum level, so a change of binding energy between faces includes that of their potentials, and spectra wouldn't show it as it stands. Members can differ in their site and coverage, and their own records have the known errors."], "members": [{"member": "bare GaAs(110)", "note": "2p3/2 of surface Ga bonded to 3 As, and to O of the species; its sort is unchecked against measurements", "r²SCAN": 0.19, "HSE06": 0.2, "PBEsol": 0.18}, {"member": "bare InP(110)", "note": "3d5/2 of surface In bonded to 3 P, and to O of the species; its sort is unchecked against measurements", "r²SCAN": 0.1, "HSE06": 0.11, "PBEsol": 0.09}, {"member": "bare In₀.₅Ga₀.₅As(110)", "note": "2p3/2 of surface Ga bonded to 3 As, and to O of the species; its sort is unchecked against measurements", "r²SCAN": 0.14, "HSE06": 0.15, "PBEsol": 0.13}, {"member": "bare zinc-blende ZnS(110)", "note": "2p3/2 of surface Zn bonded to 3 S, and to O of the species; its sort is unchecked against measurements", "r²SCAN": -0.21, "HSE06": -0.21, "PBEsol": -0.18}], "agreement": {"margin": 0.1, "all methods": {"on_each_member's_sign": {"agree": 3, "disagree": 0, "too_close_to_tell": 1}, "on_each_pair's_order": {"agree": 3, "disagree": 0, "too_close_to_tell": 3}}, "HSE06 against r²SCAN": {"on_each_member's_sign": {"agree": 3, "disagree": 0, "too_close_to_tell": 1}, "on_each_pair's_order": {"agree": 3, "disagree": 0, "too_close_to_tell": 3}, "mean_difference": 0.0075, "mean_absolute_difference_as_percent_of_the_mean_size": 4.7, "mean_absolute_difference_in_changes_between_members_as_percent_of_their_mean_size": 2.4}, "PBEsol against r²SCAN": {"on_each_member's_sign": {"agree": 3, "disagree": 0, "too_close_to_tell": 1}, "on_each_pair's_order": {"agree": 3, "disagree": 0, "too_close_to_tell": 3}, "mean_difference": 0.0, "mean_absolute_difference_as_percent_of_the_mean_size": 9.4, "mean_absolute_difference_in_changes_between_members_as_percent_of_their_mean_size": 9.7}}}]}